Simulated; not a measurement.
{"formula": "Rb2PbNiF6", "space_group": "Fm-3m", "property": "Bader charges", "method": {"name": "r²SCAN+U (U = 2.4 eV on Ni), with Bader's analysis of the density", "program": "our DFT code", "known_error": "In our tests on over 100 crystals, our DFT code's and VASP's mean charges of an element differed by 0.01 e in the median, and by about 0.3 e at most, in perchlorates, where our DFT code's match a calculation with all the electrons."}, "notes": ["A Bader charge is not an oxidation state: in a salt it's usually smaller, and in an alloy it also counts how the atoms share the space.", "Our own script averages the atoms' charges, and gives any maximum of the density on a bond between two like atoms of a non-metal or metalloid to those atoms.", "The values leave out spin–orbit coupling.", "The remaining notes are on the crystal's structure and ground state.", "In our tests on five chlorides and bromides, the gap in r²SCAN with a U was up to 1.5 eV too narrow. We have tested no fluoride, whose gap may be several eV too narrow.", "With spin–orbit coupling a gap in r²SCAN+U is usually too narrow, so it needn't be nearer the real one than the gap without.", "r²SCAN+U can choose the wrong magnetic order, or give one to a crystal that really has none."], "structure": {"cell": {"a": 8.823}, "sites": [["Rb", "8c", 0.25, 0.25, 0.25], ["Pb", "4a", 0, 0, 0], ["Ni", "4b", 0.5, 0.5, 0.5], ["F", "24e", 0.2721, 0, 0]], "relaxed_in": "r²SCAN+U (U = 2.4 eV on Ni)", "starting_structure": "a calculated one from the Alexandria database"}, "values": {"mean_charges_e": {"Rb": 0.91, "Pb": 1.58, "Ni": 1.49, "F": -0.81}, "mean_basin_volumes_Å3": {"Rb": 25.6, "Pb": 20.1, "Ni": 8.7, "F": 15.3}}, "ground_state": {"method": "r²SCAN+U", "program": "our DFT code", "energy_above_hull_meV_per_atom": 25, "magnetic_order": "antiferromagnetic"}, "run_times": {"this_property": ["Our DFT code, r²SCAN+U single point with Bader charges (20 atoms, 108 k-points, spin-polarised): 15 s on 16 vCPUs (Intel Xeon)."]}}